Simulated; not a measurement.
{"formula": "Sr2RhAg", "space_group": "P2_1/m", "property": "plasma frequency and Fermi velocity", "method": {"name": "r²SCAN", "program": "The DFT code and BoltzTraP2 26.3.1", "known_error": "In our tests on 28 metals, its plasma frequencies missed the measured ones by 13% in the median and were mostly too high, most of all in the magnets Fe and FeSn, at 1.7 and 2.6 times the measured."}, "notes": ["BoltzTraP2 interpolated the bands from 5351 irreducible k-points. The sums over the Fermi surface are at 300 K, without spin–orbit coupling. The plasma frequency is Drude's, unscreened. All electrons are taken to have one mean free path λ, which isn't calculated. Correlations that make electrons heavier are left out."], "structure": {"cell": {"a": 6.181, "b": 4.478, "c": 8.652, "beta": 110.61}, "sites": [["Sr", "2e", 0.192, 0.25, 0.4211], ["Sr", "2e", 0.7252, 0.25, 0.9392], ["Rh", "2e", 0.1537, 0.25, 0.7814], ["Ag", "2e", 0.6396, 0.25, 0.2831]], "relaxed_in": "r²SCAN", "starting_structure": "a calculated one from the Alexandria database"}, "values": {"plasma_frequency_eV": 2.04, "rms_fermi_velocity_1e5_m_per_s": 3.63, "resistivity_times_mean_free_path_1e-16_ohm_m2": 49.0, "lowest_plasma_frequency_eV": 1.71, "highest_plasma_frequency_eV": 2.36, "resistivity_times_mean_free_path_along_best_axis_1e-16_ohm_m2": 33.7, "resistivity_times_mean_free_path_along_worst_axis_1e-16_ohm_m2": 78.4}, "ground_state": {"method": "r²SCAN", "program": "dft", "energy_above_hull_meV_per_atom": 28, "magnetic_order": "none"}, "notes_on_the_results": {"notes": ["The plasma frequency is 2.36 eV along b, 1.99 at 16° from a and 1.71 at 16° from the normal to the ab plane, with a root mean square of 2.04. On their own k-mesh, these sums have 0.34 states per eV and atom at the Fermi level.", "The resistivity times λ is 33.7 × 10⁻¹⁶ Ω m² along b, 53.3 at 15° from a and 78.4 at 15° from the normal to the ab plane, with a harmonic mean of 49.0."]}, "run_times": {"this_property": ["r²SCAN single point with band energies, 13 runs (8 atoms, 200 k-points): from 13 s (bands at 320 k-points) to 31 s (bands at 1,338 k-points) on 16 vCPUs (AMD EPYC), summing to 4.4 min.", "BoltzTraP2, band interpolation and Boltzmann transport, 4 runs (8 atoms, 4 bands): from 5 s (98 irreducible k-points) to 24 s (1,940 irreducible k-points) on 4 vCPUs (AMD EPYC), summing to 40 s.", "BoltzTraP2, band interpolation and Boltzmann transport (8 atoms, 4 bands, 5,351 irreducible k-points): 63 s on 32 vCPUs (Intel Xeon).", "Together these used 1.8 vCPU-hours."]}}